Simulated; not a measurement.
{"formula": "Mg2(SeO3)F2", "space_group": "Pnma", "property": "band gap", "method": {"name": "HSE06, without phonons or spin–orbit coupling, but for the values that name the coupling", "program": "dft"}, "notes": ["HSE06's band edges were sought on its k-mesh, at points where the ground state's bands lie at or near their edges, and where its own levels pointed to a narrower gap. So a place that symmetry doesn't fix is usually taken from those bands, and is only rough.", "Coordinates of k are in the reciprocal axes of the conventional cell."], "structure": {"cell": {"a": 7.157, "b": 10.107, "c": 5.193}, "sites": [["Mg", "8d", 0.0939, 0.0628, 0.247], ["Se", "4c", 0.3193, 0.25, 0.8478], ["O", "4c", 0.1631, 0.25, 0.1027], ["O", "8d", 0.0407, 0.621, 0.4273], ["F", "8d", 0.159, 0.5417, 0.9252]], "relaxed_in": "r²SCAN", "starting_structure": "a guess, made by putting other elements into another crystal's structure, and relaxing or resizing it with learned potentials"}, "values": {"band_gap_eV": 6.81, "gap_type": "indirect", "valence_top_at": "zone-boundary point k = (0, 0.5, 0.5)", "conduction_bottom_at": "Γ", "least_direct_gap_eV": 6.87, "least_direct_gap_at": "near k = (0, 0, 0.29)", "band_gap_with_spin_orbit_eV": 6.8}, "ground_state": {"method": "r²SCAN", "program": "dft", "energy_above_hull_meV_per_atom": 0, "band_gap_eV": 5.76, "magnetic_order": "none"}, "notes_on_the_results": {"notes": ["The gap with spin–orbit coupling is HSE06's, less the 0.01 eV that the coupling takes from the gap in r²SCAN on this structure."], "on_the_method": {"known_error": "In our tests on 19 crystals other than halides to which it gave over 6 eV, HSE06 missed the measured gap, mostly an edge of absorption, by 0.65 eV on average, and was usually too narrow."}}, "run_times": {"this_property": ["HSE06 single point with band energies (32 atoms, 18 k-points, bands at 4 k-points): 2.7 min on 16 vCPUs (AMD EPYC).", "r²SCAN+SOC single point with band energies (32 atoms, 36 k-points, with a search for the band edges): 12 min on 16 vCPUs (AMD EPYC).", "Together these used 3.8 vCPU-hours.", "Of these, the runs added for a study of the band edges with spin–orbit coupling used 3.1 vCPU-hours."]}}